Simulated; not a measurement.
{"formula": "Rb2Zn3(SeO3)4", "space_group": "P2_1/c", "property": "the gap and the moments in a hybrid functional", "method": {"name": "a hybrid functional, starting from the crystal as relaxed in r²SCAN", "program": "dft", "settings": {"hybrid": "PBE0"}, "run_in": "PBE0", "as_run": ["The DFT code calculated the crystal as relaxed in r²SCAN, with no atom moved, in PBE0, which has 25% exact exchange at every range, with the rest of exchange and correlation from PBE."], "in_general": "Bands and any moments are made self-consistent in the hybrid from the ground state's magnetic order, with atoms held and without spin–orbit coupling. The less a crystal screens, the more exact exchange it needs. In our tests against 125 nonmagnetic solids' measured gaps, HSE06 was mostly nearer where PBE0 gave under 5 eV, which averaged 0.5 too wide. PBE0 was nearer above. Beyond 6.5 eV both fell short. The DFT code gives the levels and the moments, and our own scripts find the band edges among them."}, "notes": ["The DFT code calculated the crystal as relaxed in r²SCAN, with no atom moved, in PBE0, which has 25% exact exchange at every range, with the rest of exchange and correlation from PBE."], "structure": {"cell": {"a": 14.11, "b": 7.082, "c": 14.855, "beta": 94.82}, "sites": [["Rb", "4e", 0.0032, 0.1271, 0.3352], ["Rb", "4e", 0.4953, 0.6605, 0.1717], ["Zn", "4e", 0.1043, 0.1572, 0.0776], ["Zn", "4e", 0.2591, 0.1081, 0.7727], ["Zn", "4e", 0.3864, 0.118, 0.0799], ["Se", "4e", 0.1193, 0.6083, 0.404], ["Se", "4e", 0.2457, 0.5569, 0.7257], ["Se", "4e", 0.255, 0.0119, 0.5581], ["Se", "4e", 0.3841, 0.6705, 0.4064], ["O", "4e", 0.016, 0.7222, 0.3705], ["O", "4e", 0.0781, 0.0909, 0.9501], ["O", "4e", 0.1432, 0.0788, 0.5779], ["O", "4e", 0.1464, 0.532, 0.3008], ["O", "4e", 0.1752, 0.5602, 0.6268], ["O", "4e", 0.2057, 0.1396, 0.2767], ["O", "4e", 0.3005, 0.2109, 0.5146], ["O", "4e", 0.3104, 0.4956, 0.1647], ["O", "4e", 0.3547, 0.0142, 0.1972], ["O", "4e", 0.3715, 0.0458, 0.8566], ["O", "4e", 0.4067, 0.6196, 0.5176], ["O", "4e", 0.4927, 0.7427, 0.3773]], "relaxed_in": "r²SCAN", "starting_structure": "a measured one from the Crystallography Open Database"}, "values": {"band_gap_by_PBE0_in_eV": 6.4}, "notes_on_the_results": {"notes": ["Band gap (PBE0): 6.40 eV, indirect, from Γ to a point near k = (0.44, 0.32, 0.04). The least direct gap is 6.43 eV, at a point near k = (0.16, 0, −0.04). r²SCAN's own gap is 4.60 eV, and its least direct gap is 4.62 eV. Here k is in the reciprocal axes of the conventional cell."]}, "run_times": {"this_calculation": ["PBE0 single point with band energies (84 atoms, 4 k-points, bands at 3 k-points): 1.8 min on 32 vCPUs (AMD EPYC)."]}}